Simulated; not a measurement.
{"formula": "Hf2NbFe8Al", "space_group": "R3m", "property": "orbital make-up of the electronic states", "method": {"name": "r²SCAN, with Löwdin's projections of the states", "program": "our DFT code", "known_error": "In our tests on 61 crystals, our DFT code and VASP agreed within 0.05 eV on a centre and 1 point on a share nine times in ten, but another choice of orbitals often changes a share by 10 to 60% of itself, and typically moves a centre by 0.1 eV, or by 0.3 for an early metal's d and 0.7 for a metal's p."}, "notes": ["Our DFT code projects the states on free atoms' orbitals, made orthogonal by Löwdin's method, and our own script averages over energy, so counts and shares are approximate.", "A shell's centre is the mean energy of the middle 80% of its filled states, over all its element's atoms, and its marks are the means around their 10% and 90% points. Its count includes its share of the bonds, so a formally empty shell has one too.", "Energies are from the Fermi level, and states are counted down to −12 eV, or −17 for Hf 5d, Nb 4d and Al 3p. A shell may have gaps between its marks, so its centre is a mean and needn't be a level. Weight in a distant band can pull a mark far out, and the centre too.", "Densities of states are of both spins, and are converged to about 5%, except beside narrow peaks and in dips. Those at the Fermi level are averaged over about 0.1 eV, so beside a steep edge they take in its tail.", "The rest of the states lies in shells that aren't named, such as most elements' outer s, or in no orbital, as between the atoms. Most metals' empty p shells aren't projected on, so their neighbours' counts and shares take in part of that weight.", "These states are calculated without spin–orbit coupling, which would split Hf 5d.", "The remaining notes are on the crystal's structure and ground state.", "r²SCAN puts the magnetic metals Cr, Fe and Co too low in energy beside many of their compounds, so one that has been made can seem unstable, most of all where that element is among its competing phases.", "r²SCAN can give a metal moments that are too large, or that the real one lacks, and can choose the wrong order."], "values": {"filled_shells": {"Hf 5d": {"electrons_per_atom": 3.2, "centre_eV": -2.51, "lower_mark_eV": -4.9, "upper_mark_eV": -0.6}, "Nb 4d": {"electrons_per_atom": 4.3, "centre_eV": -2.59, "lower_mark_eV": -4.7, "upper_mark_eV": -0.8}, "Fe 3d": {"electrons_per_atom": 6.8, "centre_eV": -2.48, "lower_mark_eV": -4.3, "upper_mark_eV": -0.9}, "Al 3p": {"electrons_per_atom": 2.6, "centre_eV": -3.43, "lower_mark_eV": -6.0, "upper_mark_eV": -0.9}}, "states_at_the_fermi_level_per_eV_per_atom": 0.55, "mean_states_per_eV_per_atom_in_ranges_from_the_fermi_level": {"−1.5 to 0 eV": 1.1, "−0.3 to 0 eV": 0.48, "0 to 0.3 eV": 0.52, "0 to 1.5 eV": 0.8}, "shares_at_the_fermi_level_percent": {"Fe 3d": 58, "Hf 5d": 12, "Nb 4d": 10, "Al 3p": 4, "the rest": 15}, "states_at_the_fermi_level_per_eV_per_atom_of_its_element": {"Hf 5d": 0.4, "Nb 4d": 0.65, "Fe 3d": 0.48, "Al 3p": 0.3}}, "structure": {"cell": {"a": 4.887, "c": 23.946}, "sites": [["Hf", "3a", 0, 0, 0], ["Hf", "3a", 0, 0, 0.1279], ["Nb", "3a", 0, 0, 0.5063], ["Fe", "3a", 0, 0, 0.3143], ["Fe", "3a", 0, 0, 0.815], ["Fe", "9b", 0.167, 0.833, 0.3979], ["Fe", "9b", 0.1672, 0.8328, 0.8985], ["Al", "3a", 0, 0, 0.6279]], "relaxed_in": "r²SCAN", "starting_structure": "a calculated one, made by putting other elements into a structure from the Materials Project or the Crystallography Open Database and relaxing it with the learned potential PET-OMat"}, "ground_state": {"method": "r²SCAN", "program": "our DFT code", "energy_above_hull_meV_per_atom": 31, "magnetic_order": "ferrimagnetic"}, "notes_on_the_results": {"notes": ["Within 1.5 eV of the Fermi level the density of states, per eV and atom and averaged over about 0.1 eV, is highest (1.89) at −1.40 eV. Within 1.5 eV of the Fermi level it is lowest (0.45) at −0.20 eV."]}, "run_times": {"this_property": ["Our DFT code, r²SCAN single point with density of states (12 atoms, 9×9×9 k-mesh, 16×16×16 k-mesh for the density of states, spin-polarised): 2.5 min on 16 vCPUs (AMD EPYC)."]}}